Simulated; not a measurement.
{"series": "Core levels after adsorption of ZnEt2 on monoclinic HfO₂(001)", "what_changes": "how the surface is ended", "about": "These values are gathered from the members' own records, and the series may have further members that aren't given here. A pair of members is compared in the methods that have both. The methods disagree on it if two put it in opposite orders, each by more than any stated margin, and it's otherwise too close to tell if one is within that margin. Signs are counted likewise. A percentage is null where the mean size is within the margin. Agreement between methods doesn't show that they're right.", "quantities": [{"quantity": "Zn 2p3/2 binding energy from the clean face's vacuum level, in eV", "methods_and_checks": ["Plane-wave PAW DFT in VASP 6.6.1, as the difference of total energies with and without a core hole, corrected on a surface for the hole's periodic images. Each functional takes the same structure, which r²SCAN+rVV10 in our DFT code relaxed, mostly from a learned potential's proposal. Each element's binding energies are tied to one measured line, so the functionals' agreement on their size shows little, and it's their changes between members that test them. The runs have a frozen core, and on our test molecules r²SCAN's 2p shifts of Al, Si, P and S were on average 6 to 7% larger than all-electron PySCF's, by up to 0.6 eV, and some metals' were off by as large a share or more. A small shift whose initial- and final-state parts nearly cancel can be off by a larger one. A member with unlike atoms of an element gives the sort that its note names. Unless the quantity names an element, that atom can be of another element from one member to the next, as the one that binds comes first. Outside metals each face has its own zero, its vacuum level, so a change of binding energy between faces includes that of their potentials, and spectra wouldn't show it as it stands. Members can differ in their site and coverage, and their own records have the known errors."], "members": [{"member": "bare monoclinic HfO₂(001)", "note": "2p3/2 of Zn in ZnEt2, bonded to 2 C, and to 2 O of the surface; its sort is unchecked against measurements", "r²SCAN": 1026.85, "HSE06": 1026.89, "PBEsol": 1026.8}, {"member": "fluorinated monoclinic HfO₂(001), with 7.6 bridging F per nm²", "note": "2p3/2 of Zn in ZnEt2, bonded to 2 C, and to O of the surface; its sort is unchecked against measurements", "r²SCAN": 1027.29, "HSE06": 1027.32, "PBEsol": 1027.21}], "agreement": {"margin": 0.1, "all methods": {"on_each_member's_sign": {"agree": 2, "disagree": 0}, "on_each_pair's_order": {"agree": 1, "disagree": 0}}, "HSE06 against r²SCAN": {"on_each_member's_sign": {"agree": 2, "disagree": 0}, "on_each_pair's_order": {"agree": 1, "disagree": 0}, "mean_difference": 0.035, "mean_absolute_difference_as_percent_of_the_mean_size": 0.0, "mean_absolute_difference_in_changes_between_members_as_percent_of_their_mean_size": 2.3}, "PBEsol against r²SCAN": {"on_each_member's_sign": {"agree": 2, "disagree": 0}, "on_each_pair's_order": {"agree": 1, "disagree": 0}, "mean_difference": -0.065, "mean_absolute_difference_as_percent_of_the_mean_size": 0.0, "mean_absolute_difference_in_changes_between_members_as_percent_of_their_mean_size": 6.8}}}, {"quantity": "shift from free ZnEt2's Zn bonded to 2 C, in eV", "methods_and_checks": ["Plane-wave PAW DFT in VASP 6.6.1, as the difference of total energies with and without a core hole, corrected on a surface for the hole's periodic images. Each functional takes the same structure, which r²SCAN+rVV10 in our DFT code relaxed, mostly from a learned potential's proposal. Each element's binding energies are tied to one measured line, so the functionals' agreement on their size shows little, and it's their changes between members that test them. The runs have a frozen core, and on our test molecules r²SCAN's 2p shifts of Al, Si, P and S were on average 6 to 7% larger than all-electron PySCF's, by up to 0.6 eV, and some metals' were off by as large a share or more. A small shift whose initial- and final-state parts nearly cancel can be off by a larger one. A member with unlike atoms of an element gives the sort that its note names. Unless the quantity names an element, that atom can be of another element from one member to the next, as the one that binds comes first. Outside metals each face has its own zero, its vacuum level, so a change of binding energy between faces includes that of their potentials, and spectra wouldn't show it as it stands. Members can differ in their site and coverage, and their own records have the known errors."], "members": [{"member": "bare monoclinic HfO₂(001)", "note": "2p3/2 of Zn in ZnEt2, bonded to 2 C, and to 2 O of the surface; counted from free ZnEt2's Zn bonded to 2 C; its sort is unchecked against measurements", "r²SCAN": -1.57, "HSE06": -1.52, "PBEsol": -1.56}, {"member": "fluorinated monoclinic HfO₂(001), with 7.6 bridging F per nm²", "note": "2p3/2 of Zn in ZnEt2, bonded to 2 C, and to O of the surface; counted from free ZnEt2's Zn bonded to 2 C; its sort is unchecked against measurements", "r²SCAN": -1.13, "HSE06": -1.09, "PBEsol": -1.15}], "agreement": {"margin": 0.1, "all methods": {"on_each_member's_sign": {"agree": 2, "disagree": 0}, "on_each_pair's_order": {"agree": 1, "disagree": 0}}, "HSE06 against r²SCAN": {"on_each_member's_sign": {"agree": 2, "disagree": 0}, "on_each_pair's_order": {"agree": 1, "disagree": 0}, "mean_difference": 0.045, "mean_absolute_difference_as_percent_of_the_mean_size": 3.3, "mean_absolute_difference_in_changes_between_members_as_percent_of_their_mean_size": 2.3}, "PBEsol against r²SCAN": {"on_each_member's_sign": {"agree": 2, "disagree": 0}, "on_each_pair's_order": {"agree": 1, "disagree": 0}, "mean_difference": -0.005, "mean_absolute_difference_as_percent_of_the_mean_size": 1.1, "mean_absolute_difference_in_changes_between_members_as_percent_of_their_mean_size": 6.8}}}, {"quantity": "C 1s binding energy from the clean face's vacuum level, in eV", "methods_and_checks": ["Plane-wave PAW DFT in VASP 6.6.1, as the difference of total energies with and without a core hole, corrected on a surface for the hole's periodic images. Each functional takes the same structure, which r²SCAN+rVV10 in our DFT code relaxed, mostly from a learned potential's proposal. Each element's binding energies are tied to one measured line, so the functionals' agreement on their size shows little, and it's their changes between members that test them. The runs have a frozen core, and on our test molecules r²SCAN's 2p shifts of Al, Si, P and S were on average 6 to 7% larger than all-electron PySCF's, by up to 0.6 eV, and some metals' were off by as large a share or more. A small shift whose initial- and final-state parts nearly cancel can be off by a larger one. A member with unlike atoms of an element gives the sort that its note names. Unless the quantity names an element, that atom can be of another element from one member to the next, as the one that binds comes first. Outside metals each face has its own zero, its vacuum level, so a change of binding energy between faces includes that of their potentials, and spectra wouldn't show it as it stands. Members can differ in their site and coverage, and their own records have the known errors."], "members": [{"member": "bare monoclinic HfO₂(001)", "note": "1s of C in ZnEt2, bonded to 2 H, C and Zn, and to Hf of the surface; its sort is unchecked against measurements", "r²SCAN": 289.35, "HSE06": 289.4, "PBEsol": 289.49}, {"member": "fluorinated monoclinic HfO₂(001), with 7.6 bridging F per nm²", "note": "1s of C in ZnEt2, bonded to 2 H, C and Zn, and to Hf of the surface; its sort is unchecked against measurements", "r²SCAN": 289.28, "HSE06": 289.35, "PBEsol": 289.41}], "agreement": {"margin": 0.1, "all methods": {"on_each_member's_sign": {"agree": 2, "disagree": 0}, "on_each_pair's_order": {"agree": 0, "disagree": 0, "too_close_to_tell": 1}}, "HSE06 against r²SCAN": {"on_each_member's_sign": {"agree": 2, "disagree": 0}, "on_each_pair's_order": {"agree": 0, "disagree": 0, "too_close_to_tell": 1}, "mean_difference": 0.06, "mean_absolute_difference_as_percent_of_the_mean_size": 0.0, "mean_absolute_difference_in_changes_between_members_as_percent_of_their_mean_size": null}, "PBEsol against r²SCAN": {"on_each_member's_sign": {"agree": 2, "disagree": 0}, "on_each_pair's_order": {"agree": 0, "disagree": 0, "too_close_to_tell": 1}, "mean_difference": 0.135, "mean_absolute_difference_as_percent_of_the_mean_size": 0.0, "mean_absolute_difference_in_changes_between_members_as_percent_of_their_mean_size": null}}}, {"quantity": "shift from free ZnEt2's C bonded to 2 H, C and Zn, in eV", "methods_and_checks": ["Plane-wave PAW DFT in VASP 6.6.1, as the difference of total energies with and without a core hole, corrected on a surface for the hole's periodic images. Each functional takes the same structure, which r²SCAN+rVV10 in our DFT code relaxed, mostly from a learned potential's proposal. Each element's binding energies are tied to one measured line, so the functionals' agreement on their size shows little, and it's their changes between members that test them. The runs have a frozen core, and on our test molecules r²SCAN's 2p shifts of Al, Si, P and S were on average 6 to 7% larger than all-electron PySCF's, by up to 0.6 eV, and some metals' were off by as large a share or more. A small shift whose initial- and final-state parts nearly cancel can be off by a larger one. A member with unlike atoms of an element gives the sort that its note names. Unless the quantity names an element, that atom can be of another element from one member to the next, as the one that binds comes first. Outside metals each face has its own zero, its vacuum level, so a change of binding energy between faces includes that of their potentials, and spectra wouldn't show it as it stands. Members can differ in their site and coverage, and their own records have the known errors."], "members": [{"member": "bare monoclinic HfO₂(001)", "note": "1s of C in ZnEt2, bonded to 2 H, C and Zn, and to Hf of the surface; counted from free ZnEt2's C bonded to 2 H, C and Zn; its sort is unchecked against measurements", "r²SCAN": -0.11, "HSE06": -0.06, "PBEsol": -0.13}, {"member": "fluorinated monoclinic HfO₂(001), with 7.6 bridging F per nm²", "note": "1s of C in ZnEt2, bonded to 2 H, C and Zn, and to Hf of the surface; counted from free ZnEt2's C bonded to 2 H, C and Zn; its sort is unchecked against measurements", "r²SCAN": -0.18, "HSE06": -0.11, "PBEsol": -0.21}], "agreement": {"margin": 0.1, "all methods": {"on_each_member's_sign": {"agree": 1, "disagree": 0, "too_close_to_tell": 1}, "on_each_pair's_order": {"agree": 0, "disagree": 0, "too_close_to_tell": 1}}, "HSE06 against r²SCAN": {"on_each_member's_sign": {"agree": 1, "disagree": 0, "too_close_to_tell": 1}, "on_each_pair's_order": {"agree": 0, "disagree": 0, "too_close_to_tell": 1}, "mean_difference": 0.06, "mean_absolute_difference_as_percent_of_the_mean_size": 41.4, "mean_absolute_difference_in_changes_between_members_as_percent_of_their_mean_size": null}, "PBEsol against r²SCAN": {"on_each_member's_sign": {"agree": 2, "disagree": 0}, "on_each_pair's_order": {"agree": 0, "disagree": 0, "too_close_to_tell": 1}, "mean_difference": -0.025, "mean_absolute_difference_as_percent_of_the_mean_size": 17.2, "mean_absolute_difference_in_changes_between_members_as_percent_of_their_mean_size": null}}}, {"quantity": "shift from free ZnEt2's C bonded to 3 H and C, in eV", "methods_and_checks": ["Plane-wave PAW DFT in VASP 6.6.1, as the difference of total energies with and without a core hole, corrected on a surface for the hole's periodic images. Each functional takes the same structure, which r²SCAN+rVV10 in our DFT code relaxed, mostly from a learned potential's proposal. Each element's binding energies are tied to one measured line, so the functionals' agreement on their size shows little, and it's their changes between members that test them. The runs have a frozen core, and on our test molecules r²SCAN's 2p shifts of Al, Si, P and S were on average 6 to 7% larger than all-electron PySCF's, by up to 0.6 eV, and some metals' were off by as large a share or more. A small shift whose initial- and final-state parts nearly cancel can be off by a larger one. A member with unlike atoms of an element gives the sort that its note names. Unless the quantity names an element, that atom can be of another element from one member to the next, as the one that binds comes first. Outside metals each face has its own zero, its vacuum level, so a change of binding energy between faces includes that of their potentials, and spectra wouldn't show it as it stands. Members can differ in their site and coverage, and their own records have the known errors."], "members": [{"member": "bare monoclinic HfO₂(001)", "note": "1s of C in ZnEt2, bonded to 3 H and C, and to Hf of the surface; counted from free ZnEt2's C bonded to 3 H and C; its sort is unchecked against measurements", "r²SCAN": 0.22, "HSE06": 0.26, "PBEsol": 0.17}, {"member": "fluorinated monoclinic HfO₂(001), with 7.6 bridging F per nm²", "note": "1s of C in ZnEt2, bonded to 3 H and C; the mean of 1 at -0.47 and 1 at -0.28 in r²SCAN; counted from free ZnEt2's C bonded to 3 H and C; its sort is unchecked against measurements", "r²SCAN": -0.37, "HSE06": -0.35, "PBEsol": -0.43}], "agreement": {"margin": 0.1, "all methods": {"on_each_member's_sign": {"agree": 2, "disagree": 0}, "on_each_pair's_order": {"agree": 1, "disagree": 0}}, "HSE06 against r²SCAN": {"on_each_member's_sign": {"agree": 2, "disagree": 0}, "on_each_pair's_order": {"agree": 1, "disagree": 0}, "mean_difference": 0.03, "mean_absolute_difference_as_percent_of_the_mean_size": 10.2, "mean_absolute_difference_in_changes_between_members_as_percent_of_their_mean_size": 3.4}, "PBEsol against r²SCAN": {"on_each_member's_sign": {"agree": 2, "disagree": 0}, "on_each_pair's_order": {"agree": 1, "disagree": 0}, "mean_difference": -0.055, "mean_absolute_difference_as_percent_of_the_mean_size": 18.6, "mean_absolute_difference_in_changes_between_members_as_percent_of_their_mean_size": 1.7}}}, {"quantity": "shift from the substrate's own line, of a surface atom that the species has changed, in eV", "methods_and_checks": ["Plane-wave PAW DFT in VASP 6.6.1, as the difference of total energies with and without a core hole, corrected on a surface for the hole's periodic images. Each functional takes the same structure, which r²SCAN+rVV10 in our DFT code relaxed, mostly from a learned potential's proposal. Each element's binding energies are tied to one measured line, so the functionals' agreement on their size shows little, and it's their changes between members that test them. The runs have a frozen core, and on our test molecules r²SCAN's 2p shifts of Al, Si, P and S were on average 6 to 7% larger than all-electron PySCF's, by up to 0.6 eV, and some metals' were off by as large a share or more. A small shift whose initial- and final-state parts nearly cancel can be off by a larger one. A member with unlike atoms of an element gives the sort that its note names. Unless the quantity names an element, that atom can be of another element from one member to the next, as the one that binds comes first. Outside metals each face has its own zero, its vacuum level, so a change of binding energy between faces includes that of their potentials, and spectra wouldn't show it as it stands. Members can differ in their site and coverage, and their own records have the known errors."], "members": [{"member": "bare monoclinic HfO₂(001)", "note": "4f7/2 of surface Hf bonded to 5 O and H, and to 2 C of the species; its sort is unchecked against measurements", "r²SCAN": 0.11, "HSE06": 0.12, "PBEsol": 0.11}, {"member": "fluorinated monoclinic HfO₂(001), with 7.6 bridging F per nm²", "note": "4f7/2 of surface Hf bonded to 4 O, 2 F and H, and to C of the species; its sort is unchecked against measurements", "r²SCAN": 0.17, "HSE06": 0.21, "PBEsol": 0.16}], "agreement": {"margin": 0.1, "all methods": {"on_each_member's_sign": {"agree": 2, "disagree": 0}, "on_each_pair's_order": {"agree": 0, "disagree": 0, "too_close_to_tell": 1}}, "HSE06 against r²SCAN": {"on_each_member's_sign": {"agree": 2, "disagree": 0}, "on_each_pair's_order": {"agree": 0, "disagree": 0, "too_close_to_tell": 1}, "mean_difference": 0.025, "mean_absolute_difference_as_percent_of_the_mean_size": 17.9, "mean_absolute_difference_in_changes_between_members_as_percent_of_their_mean_size": null}, "PBEsol against r²SCAN": {"on_each_member's_sign": {"agree": 2, "disagree": 0}, "on_each_pair's_order": {"agree": 0, "disagree": 0, "too_close_to_tell": 1}, "mean_difference": -0.005, "mean_absolute_difference_as_percent_of_the_mean_size": 3.6, "mean_absolute_difference_in_changes_between_members_as_percent_of_their_mean_size": null}}}]}